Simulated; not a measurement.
{"subject": "Diffusion of Nb along the coincidence interface of Ru(0001) with β-Si3N4(0001)", "series": ["Solutes and the host's own atoms diffusing along the coincidence interface of Ru(0001) with β-Si3N4(0001), in which the moving element changes", "Diffusion of Nb along interfaces of Ru (hcp), in which the liner or cap changes"], "method": "Plane-wave PAW r²SCAN, at a cutoff of 510 eV, with no spin–orbit coupling, zero-point energy, tunnelling or entropy. The periodic cell has 318 sites and one defect, 13.5 Å from its images. Its size is fixed, as are the atoms at its second interface, 12.5 Å away. The perfect crystal's cell has 96 sites, and meshes that are about as dense. A learned potential proposed the defect's forms and the hops between them, some of several atoms at once, from 4.5 Å into the Ru, where heights are negative, to 1.0 Å beyond the interface. The guest wasn't tried on the sites of the Si3N4 or inside that, where it may lie lower. An optimiser of ours then relaxed on r²SCAN's forces the forms that might be lowest, and the forms and saddles of the lowest routes, aiming at 0.03 eV/Å, on 2 k-points and with a Gaussian smearing of 0.25 eV. Those runs had no spin. It passed by those of the host's hops that the potential, corrected by the case's DFT results, put about 0.3 eV or more under their route's top. Hops in which atoms pass from site to site in a ring round the cell were left out. Each relaxed hop was traced from end to end, in steps that move no atom by more than about 1 Å, so a short one may have no points but its ends and its top. No frequencies were calculated. Each energy is a single point on 16 k-points, with a search for lower electronic states, extrapolated from a smearing of 0.15 eV. There the program solves a few k-points and interpolates to the rest, and the search's trials take a coarser mesh. The other methods are such single points on r²SCAN's deciding structures, on 16 k-points, scaled to their own volume of Ru: PBEsol (480 eV, lengths × 0.9954) and RPBE (480 eV, lengths × 1.0116). Lengths, charges and moments are r²SCAN's. A route is a chain of hops that carries Nb on without end, at least partly along the named direction, and its migration barrier is its highest point over that defect's lowest form. A guest and its vacancy or extra atom travel together, within about half the cell's width, so routes on which they part are left out. Each activation energy counts from the lowest state in its own cell, so where the interface binds the mover it can have a higher one than the crystal and still carry more. An activation energy adds the cost of forming that defect from the lowest state of Nb in the same cell, with the host's atoms taken from or given to the perfect crystal.", "known_errors": "In random cases without a gap, a second search, twice as hard and on another potential, changed the easiest direction's value by 0.03 eV on average (2% of the mean value), and by over 0.1 eV in 4 of 32, and the other direction's by 0.02 eV on average (1% of the mean value), and by over 0.1 eV in 3 of 32. In tests, mostly of metals' grain boundaries, a new search in a cell of about twice the area changed the easiest direction's value by 0.15 eV on average (8% of the mean value), and by over 0.1 eV in 7 of 12, and the other direction's by 0.13 eV on average (6% of the mean value), and by over 0.1 eV in 3 of 11. One ordered boundary or interface at 0 K isn't a real one, which is more disordered and has many routes.", "lab_check": "This sort missed its lab check, of activation energies along wires' interfaces. Differences between liners or caps were off by 0.39 eV, or 128% of their measured size. Real liners and caps are often amorphous, and ours are crystals.", "clean_interface": {"method": "r²SCAN", "surface_cells_of_wire_and_partner": [25, 3], "angle_between_their_shortest_lattice_vectors_deg": 30.0, "wire_strain_percent": 0, "partner_principal_strains_percent": [2.6, 2.6], "wire_thickness_A": 12.5, "partner_thickness_A": 12.0, "wire_atoms_in_a_full_layer": 25, "wire_atoms_added_at_the_interface": 0, "wires_outer_layers": [{"atoms": 25, "spacing_from_the_partners_first_layer_A": 2.01}], "pairs_across_the_interface": {"Ru-N": {"shortest_A": 2.09, "within_2.6_A": {"pairs_per_nm2": 11.4, "mean_A": 2.26}}, "Ru-Si": {"shortest_A": 2.3, "within_3.08_A": {"pairs_per_nm2": 17.1, "mean_A": 2.69}}}, "work_of_separation_J_m2": 2.63, "work_of_parting_one_layer_within_the_wire_J_m2": 5.14, "found_by": "learned potentials' searches over translations and the number of the wire's atoms, with the lowest forms relaxed in r²SCAN. The orientation and termination were chosen, and the interface was kept sharp."}, "in_the_perfect_crystal": [{"defect": "Nb on a site", "searched": {"PET-MAD": {"starts": 5, "forms": 1}, "r²SCAN": {"forms": 1}}, "forms": [{"form": "A", "Nb": {"neighbours_A": {"Ru": [2.67, 2.67, 2.67, 2.67, 2.68, 2.68, 2.74, 2.74, 2.74, 2.74, 2.74, 2.74]}, "next_atom_beyond_those_A": 3.77, "Voronoi_volume_A3": 14.0, "from_the_nearest_Ru_site_A": 0.0, "Bader_charge_e": 1.32}, "over_the_lowest_form_eV": {"r²SCAN": 0.0}}], "lowest_form_over_the_lowest_state_of_Nb_here_eV": {"r²SCAN": 0.0, "PBEsol": 0.0, "RPBE": 0.0}}, {"defect": "Nb in place of Ru, with one Ru vacancy", "searched": {"PET-MAD": {"starts": 40, "forms": 11, "paths": 45}, "r²SCAN": {"forms": 5, "paths": 3, "further_tops_looked_at": 1}}, "forms": [{"form": "A", "Nb": {"neighbours_A": {"Ru": [2.62, 2.62, 2.65, 2.65, 2.74, 2.74, 2.74, 2.77, 2.77, 2.81, 2.81]}, "next_atom_beyond_those_A": 3.66, "Voronoi_volume_A3": 15.5, "from_the_nearest_Ru_site_A": 0.15, "Bader_charge_e": 1.31}, "emptiest_Ru_site_before_it_was_emptied": {"neighbours_A": {"Ru": [2.64, 2.64, 2.64, 2.64, 2.64, 2.64, 2.7, 2.7, 2.7, 2.7, 2.7, 2.7]}, "next_atom_beyond_those_A": 3.78, "Voronoi_volume_A3": 13.5}, "nearest_atom_to_that_site_now_A": 2.49, "Nb_to_that_A": 2.49, "over_the_lowest_form_eV": {"r²SCAN": 0.0}}, {"form": "B", "Nb": {"neighbours_A": {"Ru": [2.63, 2.63, 2.67, 2.68, 2.68, 2.71, 2.72, 2.72, 2.78, 2.8, 2.87]}, "next_atom_beyond_those_A": 3.64, "Voronoi_volume_A3": 15.4, "from_the_nearest_Ru_site_A": 0.14, "Bader_charge_e": 1.3}, "emptiest_Ru_site_before_it_was_emptied": {"neighbours_A": {"Ru": [2.64, 2.64, 2.64, 2.64, 2.64, 2.64, 2.7, 2.7, 2.7, 2.7, 2.7, 2.7]}, "next_atom_beyond_those_A": 3.78, "Voronoi_volume_A3": 13.5}, "nearest_atom_to_that_site_now_A": 2.57, "Nb_to_that_A": 2.57, "over_the_lowest_form_eV": {"r²SCAN": 0.08}}, {"form": "C", "Nb": {"neighbours_A": {"Ru": [2.67, 2.67, 2.67, 2.68, 2.68, 2.68, 2.73, 2.73, 2.74, 2.74, 2.75, 2.75]}, "next_atom_beyond_those_A": 3.77, "Voronoi_volume_A3": 14.0, "from_the_nearest_Ru_site_A": 0.0, "Bader_charge_e": 1.31}, "emptiest_Ru_site_before_it_was_emptied": {"neighbours_A": {"Ru": [2.64, 2.64, 2.64, 2.64, 2.64, 2.64, 2.7, 2.7, 2.7, 2.7, 2.7, 2.7]}, "next_atom_beyond_those_A": 3.78, "Voronoi_volume_A3": 13.5}, "nearest_atom_to_that_site_now_A": 2.61, "Nb_to_that_A": 4.69, "over_the_lowest_form_eV": {"r²SCAN": 0.17}}], "lowest_form_over_the_lowest_state_of_Nb_here_eV": {"r²SCAN": 2.68, "PBEsol": 2.9, "RPBE": 2.54}, "main_hops": [{"hop": 1, "between_forms": ["B", "B"], "atoms_that_move_A": [["Nb", 2.43]], "Nb_at_the_top": {"neighbours_A": {"Ru": [2.44, 2.47, 2.47, 2.5, 2.91, 2.91, 2.91, 2.91]}, "next_atom_beyond_those_A": 3.51, "Voronoi_volume_A3": 17.3, "Bader_charge_e": 1.3}, "top_over_its_two_ends_eV": {"r²SCAN": [1.36, 1.36]}, "top_over_the_lowest_form_eV": {"r²SCAN": 1.43}}, {"hop": 2, "between_forms": ["B", "one that isn't listed"], "atoms_that_move_A": [["Ru", 2.66]], "Ru_at_the_top": {"neighbours_A": {"Ru": [2.4, 2.45, 2.45, 2.54, 2.79, 2.8, 2.86, 2.86]}, "next_atom_beyond_those_A": 3.41, "Voronoi_volume_A3": 16.8, "Bader_charge_e": 0.06}, "top_over_the_lowest_form_eV": {"r²SCAN": 2.31}}, {"hop": 3, "between_forms": ["B", "C"], "atoms_that_move_A": [["Ru", 2.64]], "Ru_at_the_top": {"neighbours_A": {"Ru": [2.39, 2.44, 2.44, 2.55, 2.81, 2.81, 2.82, 2.82]}, "next_atom_beyond_those_A": 3.47, "Voronoi_volume_A3": 16.7, "Bader_charge_e": 0.06}, "top_over_its_two_ends_eV": {"r²SCAN": [2.29, 2.2]}, "top_over_the_lowest_form_eV": {"r²SCAN": 2.37}}], "lowest_route_in_any_direction": {"hops_in_a_repeat": 6, "repeat_A": 2.7, "highest_hop": 3, "migration_barrier_eV": {"r²SCAN": 2.37, "PBEsol": 2.44, "RPBE": 2.18}}}, {"defect": "Nb as an interstitial, or on a site beside an interstitial Ru atom", "not_calculated": "The learned potential put this defect's forms, and any routes that it found, over 1 eV above another's."}], "at_the_interface": [{"defect": "Nb on a site", "searched": {"PET-MAD": {"starts": 34, "forms": 18}, "r²SCAN": {"forms": 4}}, "forms": [{"form": "A", "Nb": {"height_A": -0.72, "neighbours_A": {"N": [2.07]}, "next_atom_beyond_those_A": 2.67, "Voronoi_volume_A3": 15.2, "from_the_nearest_Ru_site_A": 0.27, "Bader_charge_e": 1.49}, "over_the_lowest_form_eV": {"r²SCAN": 0.0}}], "lowest_form_over_the_lowest_state_of_Nb_here_eV": {"r²SCAN": 0.0, "PBEsol": 0.0, "RPBE": 0.0}}, {"defect": "Nb in place of Ru, with one Ru vacancy", "searched": {"PET-MAD": {"starts": 292, "forms": 267, "paths": 299}, "r²SCAN": {"forms": 18, "paths": 14, "further_tops_looked_at": 4}}, "forms": [{"form": "A", "Nb": {"height_A": -0.75, "neighbours_A": {"N": [2.07]}, "next_atom_beyond_those_A": 2.64, "Voronoi_volume_A3": 15.7, "from_the_nearest_Ru_site_A": 0.27, "Bader_charge_e": 1.46}, "emptiest_Ru_site_before_it_was_emptied": {"height_A": -1.07, "neighbours_A": {"N": [2.23], "Si": [2.38], "Ru": [2.52, 2.59, 2.62, 2.65, 2.68, 2.7, 2.78, 2.82, 2.82]}, "next_atom_beyond_those_A": 3.02, "Voronoi_volume_A3": 13.0}, "nearest_atom_to_that_site_now_A": 2.16, "Nb_to_that_A": 2.84, "over_the_lowest_form_eV": {"r²SCAN": 0.0}}, {"form": "B", "Nb": {"height_A": -0.79, "neighbours_A": {"N": [2.39, 3.13], "Ru": [2.58, 2.69, 2.7, 2.72, 2.75, 2.76, 2.81, 2.84], "Si": [2.68]}, "next_atom_beyond_those_A": 3.61, "Voronoi_volume_A3": 16.4, "from_the_nearest_Ru_site_A": 0.17, "Bader_charge_e": 1.34}, "emptiest_Ru_site_before_it_was_emptied": {"height_A": -1.02, "neighbours_A": {"Ru": [2.55, 2.57, 2.61, 2.61, 2.61, 2.62, 2.68, 2.82, 2.85], "N": [3.03, 3.07], "Si": [3.04]}, "next_atom_beyond_those_A": 3.55, "Voronoi_volume_A3": 15.1}, "nearest_atom_to_that_site_now_A": 2.52, "Nb_to_that_A": 2.85, "over_the_lowest_form_eV": {"r²SCAN": 0.47}}, {"form": "C", "Nb": {"height_A": -0.65, "neighbours_A": {"N": [2.62, 2.62, 3.27], "Ru": [2.64, 2.69, 2.7, 2.72, 2.8, 2.83, 2.88, 2.89], "Si": [2.97, 3.22]}, "next_atom_beyond_those_A": 3.43, "Voronoi_volume_A3": 15.9, "from_the_nearest_Ru_site_A": 0.38, "Bader_charge_e": 1.37}, "emptiest_Ru_site_before_it_was_emptied": {"height_A": -0.96, "neighbours_A": {"N": [2.49], "Ru": [2.56, 2.62, 2.62, 2.63, 2.66, 2.68, 2.71, 2.82, 2.85], "Si": [2.62]}, "next_atom_beyond_those_A": 3.4, "Voronoi_volume_A3": 14.9}, "nearest_atom_to_that_site_now_A": 2.48, "Nb_to_that_A": 2.93, "over_the_lowest_form_eV": {"r²SCAN": 0.59}}], "lowest_form_over_the_lowest_state_of_Nb_here_eV": {"r²SCAN": 1.09, "PBEsol": 1.15, "RPBE": 1.06}, "main_hops": [{"hop": 1, "between_forms": ["C", "B"], "atoms_that_move_A": [["Nb", 2.91]], "Nb_at_the_top": {"height_A": -0.95, "neighbours_A": {"Ru": [2.4, 2.42, 2.57, 2.91, 2.93], "N": [2.53], "Si": [2.72]}, "next_atom_beyond_those_A": 3.46, "Voronoi_volume_A3": 18.8, "Bader_charge_e": 1.33}, "top_over_its_two_ends_eV": {"r²SCAN": [1.78, 1.9]}, "top_over_the_lowest_form_eV": {"r²SCAN": 2.37}}], "lowest_route_along_[2-1-10]": {"hops_in_a_repeat": 22, "repeat_A": {"[2-1-10]": 6.76, "[01-10]": 11.71}, "highest_hop": 1, "migration_barrier_eV": {"r²SCAN": 2.37, "PBEsol": 2.46, "RPBE": 2.12}}, "lowest_route_along_[01-10]": {"hops_in_a_repeat": 22, "repeat_A": {"[2-1-10]": 6.76, "[01-10]": 11.71}, "highest_hop": 1, "migration_barrier_eV": {"r²SCAN": 2.37, "PBEsol": 2.46, "RPBE": 2.12}}}, {"defect": "Nb as an interstitial, or on a site beside an interstitial Ru atom", "searched": {"PET-MAD": {"starts": 268, "forms": 92, "paths": 562}, "r²SCAN": {"forms": 6, "paths": 4, "further_tops_looked_at": 1}}, "forms": [{"form": "A", "Nb": {"height_A": 1.25, "neighbours_A": {"N": [2.17, 2.28, 2.32, 2.59, 2.59], "Ru": [2.52, 2.73], "Si": [2.73, 2.74]}, "next_atom_beyond_those_A": 2.8, "Voronoi_volume_A3": 13.6, "from_the_nearest_Ru_site_A": 2.4, "Bader_charge_e": 1.71}, "over_the_lowest_form_eV": {"r²SCAN": 0.0}}, {"form": "B", "Nb": {"height_A": 0.82, "neighbours_A": {"N": [2.03, 2.07, 2.16]}, "next_atom_beyond_those_A": 2.4, "Voronoi_volume_A3": 11.4, "from_the_nearest_Ru_site_A": 2.31, "Bader_charge_e": 1.85}, "host_atoms_well_off_their_sites": 1, "over_the_lowest_form_eV": {"r²SCAN": 3.37}}], "lowest_form_over_the_lowest_state_of_Nb_here_eV": {"r²SCAN": 0.74, "PBEsol": 0.63, "RPBE": 0.88}, "main_hops": [{"hop": 1, "between_forms": ["A", "B"], "atoms_that_move_A": [["Nb", 3.04], ["Si", 0.95]], "Nb_at_the_top": {"height_A": 0.93, "neighbours_A": {"N": [1.95, 2.02]}, "next_atom_beyond_those_A": 2.32, "Voronoi_volume_A3": 12.3, "Bader_charge_e": 1.92}, "top_over_its_two_ends_eV": {"r²SCAN": [4.32, 0.95]}, "top_over_the_lowest_form_eV": {"r²SCAN": 4.32}}], "lowest_route_along_[2-1-10]": {"hops_in_a_repeat": 12, "repeat_A": {"[2-1-10]": 13.52, "[01-10]": 0.0}, "highest_hop": 1, "migration_barrier_eV": {"r²SCAN": 4.32, "PBEsol": 4.49, "RPBE": 3.77}}, "lowest_route_along_[01-10]": {"hops_in_a_repeat": 12, "repeat_A": {"[2-1-10]": 6.76, "[01-10]": 11.71}, "highest_hop": 1, "migration_barrier_eV": {"r²SCAN": 4.32, "PBEsol": 4.49, "RPBE": 3.77}}}], "result": {"in the perfect crystal": {"carried_in_r²SCAN_by": "Nb in place of Ru, with one Ru vacancy", "activation_energy_eV": {"r²SCAN": 5.05, "PBEsol": 5.34, "RPBE": 4.72}}, "along [2-1-10]": {"carried_in_r²SCAN_by": "Nb in place of Ru, with one Ru vacancy", "activation_energy_eV": {"r²SCAN": 3.46, "PBEsol": 3.62, "RPBE": 3.19}}, "along [01-10]": {"carried_in_r²SCAN_by": "Nb in place of Ru, with one Ru vacancy", "activation_energy_eV": {"r²SCAN": 3.46, "PBEsol": 3.62, "RPBE": 3.19}}, "segregation_energy_eV_negative_if_bound": {"r²SCAN": -1.18, "PBEsol": -1.11, "RPBE": -1.06}, "easiest_top_over_the_lowest_state_in_the_perfect_crystal_eV": {"r²SCAN": 2.27, "PBEsol": 2.51, "RPBE": 2.13}, "easiest_direction_less_the_perfect_crystal_eV": {"r²SCAN": -1.6, "PBEsol": -1.72, "RPBE": -1.53}, "agreement": "The methods agree on the sign. In r²SCAN, PBEsol and RPBE the activation energy is lower along the interface. They span 0.19 eV, or 11% of the largest.", "with_the_segregation_energy_counted": {"about": "That difference plus the segregation energy is the change in the activation energy of the flux of Nb, while it's dilute and in equilibrium with the perfect crystal. A strongly bound one soon fills its sites, and then gains less.", "easiest_direction_less_the_perfect_crystal_eV": {"r²SCAN": -2.78, "PBEsol": -2.83, "RPBE": -2.59}, "agreement": "The methods agree on the sign. In r²SCAN, PBEsol and RPBE that flux has a lower activation energy along the interface. They span 0.24 eV, or 8% of the largest."}, "log10_rates": {"about": "The common logarithm of (kT/h) exp(−E/kT), per second, with that activation energy as E. The prefactor is assumed, and entropies and correlation are left out, so it may be off by a few powers of ten.", "at_100_C": {"easiest direction": {"r²SCAN": -33.8, "PBEsol": -36.0, "RPBE": -30.2, "spread": 5.8}, "perfect crystal": {"r²SCAN": -55.3, "PBEsol": -59.2, "RPBE": -50.9, "spread": 8.3}}, "at_400_C": {"easiest direction": {"r²SCAN": -12.8, "PBEsol": -14.0, "RPBE": -10.7, "spread": 3.3}, "perfect crystal": {"r²SCAN": -24.7, "PBEsol": -26.8, "RPBE": -22.2, "spread": 4.6}}}}, "structures": {"of": "Nb in place of Ru, with one Ru vacancy, at the interface, relaxed in r²SCAN", "cell_A": [[13.5215, 0.0, 0.0], [-6.7608, 11.71, 0.0], [0.0, 0.0, 24.551]], "interface_at_z_A": 12.28, "symbols": "Si Si Si N N N N Si Si Si N N N N Si Si Si N N N N Si Si Si N N N N Si Si Si N N N N Si Si Si N N N N Ru Ru Ru Ru Ru Ru Ru Ru Ru Ru Ru Ru Ru Ru Ru Ru Ru Ru Ru Ru Ru Ru Ru Ru Ru Si Si Si N N N N Si Si Si N N N N Si Si Si N N N N Si Si Si N N N N Si Si Si N N N N Si Si Si N N N N Si Si Si N N N N Si Si Si N N N N Si Si Si N N N N Si Si Si N N N N Si Si Si N N N N Si Si Si N N N N Si Si Si N N N N Si Si Si N N N N Si Si Si N N N N Si Si Si N N N N Si Si Si N N N N Si Si Si N N N N Ru Ru Ru Ru Ru Ru Ru Ru Ru Ru Ru Ru Ru Ru Ru Ru Ru Ru Ru Ru Ru Ru Ru Ru Ru Ru Ru Ru Ru Ru Ru Ru Ru Ru Ru Ru Ru Ru Ru Ru Ru Ru Ru Ru Ru Ru Ru Ru Ru Ru Ru Ru Ru Ru Ru Ru Ru Ru Ru Ru Ru Ru Ru Ru Ru Ru Ru Ru Ru Ru Ru Ru Ru Ru Ru Ru Ru Ru Ru Ru Ru Ru Ru Ru Ru Ru Ru Ru Ru Ru Ru Ru Ru Ru Ru Ru Ru Ru Ru Ru Ru Ru Ru Ru Ru Ru Ru Ru Ru Ru Ru Ru Ru Ru Ru Ru Ru Ru Ru Ru Ru Ru Ru Nb", "lowest_form_A": [[5.56, 6.4, 21.94], [5.19, 9.4, 21.88], [2.72, 7.6, 21.95], [4.49, 7.79, 22.01], [11.28, 1.07, 21.82], [6.95, 1.43, 21.82], [2.04, 9.21, 21.82], [-1.22, 10.32, 21.88], [5.22, 1.65, 21.95], [-4.0, 11.5, 21.94], [4.5, 0.03, 22.01], [4.53, 5.0, 21.82], [0.17, 5.33, 21.82], [2.06, 1.39, 21.82], [-1.19, 2.46, 21.95], [-1.56, 5.52, 21.94], [9.54, 3.7, 21.88], [-2.23, 3.9, 22.01], [-2.26, 8.89, 21.8], [6.95, 9.22, 21.8], [8.83, 5.32, 21.8], [7.97, 1.47, 23.22], [1.5, 10.07, 23.22], [10.8, 0.17, 23.22], [9.01, 0.0, 23.22], [2.04, 6.82, 23.37], [6.61, 6.43, 23.38], [4.72, 10.33, 23.2], [1.08, 5.34, 23.28], [1.6, 2.17, 23.28], [4.08, 4.2, 23.28], [2.25, 3.9, 23.21], [-4.5, 10.58, 23.38], [-0.18, 10.26, 23.2], [4.88, 2.63, 23.37], [7.9, 9.18, 23.23], [8.38, 6.16, 23.23], [-2.76, 8.08, 23.23], [-4.51, 7.81, 23.18], [8.97, 2.83, 23.2], [-0.17, 2.26, 23.37], [-2.11, 6.41, 23.38], [4.95, 10.17, 0.68], [10.39, 0.82, 0.84], [9.0, 3.11, 0.68], [7.59, 5.4, 0.71], [6.31, 7.77, 0.62], [-5.88, 10.24, 0.71], [-0.46, 0.89, 0.66], [-1.81, 3.14, 0.74], [-3.13, 5.49, 0.62], [-4.51, 7.81, 0.79], [-3.19, 10.16, 0.62], [2.24, 0.79, 0.64], [0.85, 3.18, 0.82], [-0.44, 5.47, 0.64], [-1.72, 7.78, 0.71], [-0.43, 10.15, 0.68], [4.94, 0.76, 0.74], [3.58, 3.05, 0.82], [2.33, 5.48, 0.82], [1.0, 7.76, 0.66], [2.27, 10.11, 0.84], [7.61, 0.78, 0.84], [6.22, 3.07, 0.66], [4.96, 5.45, 0.64], [3.63, 7.81, 0.74], [5.67, 6.36, 13.27], [5.35, 9.5, 13.32], [2.9, 7.53, 13.33], [4.67, 7.85, 13.36], [11.4, 1.15, 13.33], [6.86, 1.34, 13.3], [2.19, 9.09, 13.32], [-1.1, 10.15, 13.29], [5.14, 1.52, 13.32], [-4.02, 11.42, 13.29], [-2.22, 11.54, 13.36], [4.53, 5.02, 13.22], [0.2, 5.33, 13.22], [2.14, 1.36, 13.23], [-1.08, 2.51, 13.34], [-1.55, 5.56, 13.27], [9.56, 3.54, 13.12], [11.34, 3.9, 13.21], [-2.12, 8.76, 13.21], [7.04, 9.3, 13.25], [8.82, 5.16, 13.23], [7.98, 1.38, 14.6], [1.64, 10.04, 14.63], [10.81, 0.22, 14.63], [9.06, -0.03, 14.54], [2.31, 6.68, 14.73], [6.62, 6.31, 14.72], [4.79, 10.33, 14.71], [1.24, 5.29, 14.62], [1.64, 2.27, 14.64], [4.03, 4.1, 14.61], [2.29, 3.89, 14.52], [-4.47, 10.6, 14.75], [-0.12, 10.2, 14.7], [4.71, 2.47, 14.71], [8.04, 9.18, 14.64], [8.35, 6.1, 14.64], [-2.7, 7.93, 14.62], [-4.46, 7.73, 14.52], [9.06, 2.78, 14.64], [-0.1, 2.47, 14.75], [-2.01, 6.35, 14.74], [5.59, 6.34, 16.13], [5.27, 9.4, 16.12], [2.79, 7.59, 16.15], [4.55, 7.78, 16.1], [11.31, 1.03, 16.12], [7.02, 1.42, 16.09], [2.08, 9.21, 16.12], [-1.17, 10.25, 16.11], [5.27, 1.6, 16.13], [-3.96, 11.5, 16.15], [4.56, -0.02, 16.1], [4.55, 4.91, 16.09], [0.27, 5.32, 16.1], [2.08, 1.4, 16.11], [-1.16, 2.44, 16.15], [-1.5, 5.48, 16.14], [9.55, 3.66, 16.08], [11.31, 3.86, 16.09], [-2.21, 8.81, 16.07], [7.03, 9.2, 16.09], [8.83, 5.28, 16.1], [8.0, 1.41, 17.53], [1.57, 10.07, 17.54], [10.8, 0.17, 17.54], [9.04, -0.02, 17.52], [2.27, 6.75, 17.58], [6.57, 6.33, 17.57], [4.78, 10.27, 17.55], [1.24, 5.31, 17.54], [1.57, 2.27, 17.54], [4.04, 4.07, 17.53], [2.28, 3.88, 17.52], [-4.49, 10.65, 17.58], [-0.19, 10.24, 17.55], [4.77, 2.46, 17.57], [8.01, 9.21, 17.53], [8.33, 6.16, 17.52], [-2.72, 7.97, 17.52], [-4.48, 7.78, 17.5], [9.04, 2.84, 17.54], [-0.19, 2.44, 17.59], [-1.99, 6.36, 17.57], [5.57, 6.36, 19.01], [5.24, 9.41, 18.99], [2.77, 7.6, 19.03], [4.53, 7.79, 19.03], [11.31, 1.02, 18.98], [7.0, 1.44, 18.97], [2.03, 9.21, 18.98], [-1.2, 10.27, 18.98], [5.24, 1.61, 19.02], [-3.99, 11.51, 19.03], [4.52, -0.01, 19.02], [4.54, 4.92, 18.98], [0.24, 5.34, 18.98], [2.04, 1.41, 18.99], [-1.19, 2.46, 19.02], [-1.52, 5.5, 19.02], [9.53, 3.7, 18.98], [-2.23, 3.89, 19.02], [-2.22, 8.82, 18.96], [7.01, 9.24, 18.97], [8.8, 5.31, 18.97], [7.98, 1.43, 20.41], [1.54, 10.09, 20.41], [10.78, 0.18, 20.41], [9.02, -0.0, 20.44], [2.25, 6.76, 20.47], [6.55, 6.37, 20.46], [4.74, 10.27, 20.41], [1.22, 5.32, 20.42], [1.55, 2.28, 20.42], [4.02, 4.09, 20.41], [2.26, 3.9, 20.44], [-4.5, 10.66, 20.47], [-0.22, 10.27, 20.42], [4.75, 2.48, 20.46], [7.98, 9.23, 20.4], [8.31, 6.19, 20.39], [-2.74, 7.99, 20.39], [-4.5, 7.8, 20.41], [9.03, 2.86, 20.42], [-0.21, 2.46, 20.47], [-2.02, 6.38, 20.46], [3.62, 10.95, 2.87], [8.99, 1.59, 2.87], [7.64, 3.9, 2.76], [6.31, 6.28, 2.84], [4.98, 8.61, 2.74], [6.29, 10.96, 2.76], [11.73, 1.59, 2.79], [10.33, 3.92, 2.75], [9.0, 6.21, 2.77], [7.62, 8.62, 2.76], [-4.5, 10.93, 2.84], [0.9, 1.55, 2.78], [-0.5, 3.95, 2.81], [-1.84, 6.24, 2.85], [-3.12, 8.62, 2.76], [-1.81, 10.91, 2.74], [3.59, 1.52, 2.81], [2.25, 3.91, 2.82], [0.87, 6.25, 2.78], [-0.44, 8.59, 2.77], [0.89, 10.91, 2.87], [6.28, 1.58, 2.79], [4.96, 3.93, 2.78], [3.65, 6.27, 2.81], [2.25, 8.57, 2.79], [4.96, 10.15, 4.93], [10.35, 0.81, 4.95], [9.0, 3.16, 4.93], [7.65, 5.47, 4.92], [6.29, 7.83, 4.93], [7.63, 10.17, 4.9], [-0.47, 0.8, 4.93], [11.69, 3.14, 4.94], [10.34, 5.47, 4.93], [-4.53, 7.82, 4.91], [-3.16, 10.17, 4.92], [2.23, 0.79, 4.91], [0.87, 3.13, 4.93], [-0.47, 5.48, 4.93], [-1.82, 7.83, 4.92], [-0.49, 10.15, 4.93], [4.94, 0.79, 4.93], [3.6, 3.13, 4.93], [2.23, 5.49, 4.93], [0.88, 7.82, 4.93], [2.24, 10.15, 4.94], [7.63, 0.79, 4.94], [6.29, 3.13, 4.93], [4.94, 5.48, 4.91], [3.59, 7.83, 4.93], [3.57, 10.95, 7.1], [8.99, 1.59, 7.11], [7.65, 3.92, 7.06], [6.28, 6.27, 7.07], [4.91, 8.61, 7.08], [6.27, 10.95, 7.07], [11.7, 1.59, 7.11], [10.34, 3.91, 7.08], [9.0, 6.28, 7.06], [7.64, 8.6, 7.04], [-4.54, 10.96, 7.08], [0.87, 1.59, 7.1], [-0.48, 3.9, 7.12], [-1.83, 6.28, 7.09], [-3.18, 8.62, 7.04], [-1.82, 10.97, 7.07], [3.58, 1.61, 7.1], [2.22, 3.93, 7.05], [0.88, 6.26, 7.1], [-0.48, 8.62, 7.08], [0.87, 10.96, 7.09], [6.28, 1.61, 7.1], [4.92, 3.92, 7.09], [3.55, 6.26, 7.09], [2.21, 8.6, 7.09], [4.91, 10.18, 9.21], [10.34, 0.8, 9.24], [9.02, 3.18, 9.23], [7.7, 5.47, 9.15], [6.29, 7.85, 9.15], [7.58, 10.14, 9.14], [-0.46, 0.79, 9.24], [-1.86, 3.14, 9.28], [10.31, 5.46, 9.16], [-4.54, 7.86, 9.18], [-3.18, 10.18, 9.14], [2.21, 0.84, 9.16], [0.84, 3.12, 9.29], [-0.47, 5.47, 9.17], [-1.87, 7.91, 9.16], [-0.47, 10.18, 9.22], [4.92, 0.89, 9.21], [3.59, 3.17, 9.28], [2.18, 5.51, 9.27], [0.82, 7.83, 9.25], [2.2, 10.16, 9.23], [7.62, 0.82, 9.2], [6.3, 3.19, 9.25], [4.89, 5.47, 9.14], [3.5, 7.8, 9.22], [3.5, 10.95, 11.27], [9.02, 1.59, 11.3], [7.69, 4.03, 11.34], [6.32, 6.29, 11.07], [4.86, 8.5, 11.23], [6.31, 10.91, 11.3], [11.7, 1.39, 11.29], [7.56, 8.63, 11.31], [-4.55, 10.91, 11.11], [0.93, 1.53, 11.39], [-0.5, 3.9, 11.44], [-1.89, 6.3, 11.11], [-3.15, 8.71, 11.31], [-1.9, 11.09, 11.22], [3.52, 1.69, 11.4], [2.16, 3.93, 11.28], [0.79, 6.24, 11.37], [-0.6, 8.55, 11.36], [0.92, 11.05, 11.28], [6.4, 1.68, 11.28], [4.96, 4.02, 11.34], [3.52, 6.18, 11.38], [2.1, 8.67, 11.3], [9.03, 6.32, 11.53]], "top_of_the_easiest_route_A": [[5.56, 6.4, 21.94], [5.19, 9.4, 21.88], [2.72, 7.6, 21.95], [4.49, 7.79, 22.01], [11.28, 1.07, 21.82], [6.95, 1.43, 21.82], [2.04, 9.21, 21.82], [-1.22, 10.32, 21.88], [5.22, 1.65, 21.95], [-4.0, 11.5, 21.94], [4.5, 0.03, 22.01], [4.53, 5.0, 21.82], [0.17, 5.33, 21.82], [2.06, 1.39, 21.82], [-1.19, 2.46, 21.95], [-1.56, 5.52, 21.94], [9.54, 3.7, 21.88], [-2.23, 3.9, 22.01], [-2.26, 8.89, 21.8], [6.95, 9.22, 21.8], [8.83, 5.32, 21.8], [7.97, 1.47, 23.22], [1.5, 10.07, 23.22], [10.8, 0.17, 23.22], [9.01, 0.0, 23.22], [2.04, 6.82, 23.37], [6.61, 6.43, 23.38], [4.72, 10.33, 23.2], [1.08, 5.34, 23.28], [1.6, 2.17, 23.28], [4.08, 4.2, 23.28], [2.25, 3.9, 23.21], [-4.5, 10.58, 23.38], [-0.18, 10.26, 23.2], [4.88, 2.63, 23.37], [7.9, 9.18, 23.23], [8.38, 6.16, 23.23], [-2.76, 8.08, 23.23], [-4.51, 7.81, 23.18], [8.97, 2.83, 23.2], [-0.17, 2.26, 23.37], [-2.11, 6.41, 23.38], [4.95, 10.17, 0.68], [10.39, 0.82, 0.84], [9.0, 3.11, 0.68], [7.59, 5.4, 0.71], [6.31, 7.77, 0.62], [-5.88, 10.24, 0.71], [-0.46, 0.89, 0.66], [-1.81, 3.14, 0.74], [-3.13, 5.49, 0.62], [-4.51, 7.81, 0.79], [-3.19, 10.16, 0.62], [2.24, 0.79, 0.64], [0.85, 3.18, 0.82], [-0.44, 5.47, 0.64], [-1.72, 7.78, 0.71], [-0.43, 10.15, 0.68], [4.94, 0.76, 0.74], [3.58, 3.05, 0.82], [2.33, 5.48, 0.82], [1.0, 7.76, 0.66], [2.27, 10.11, 0.84], [7.61, 0.78, 0.84], [6.22, 3.07, 0.66], [4.96, 5.45, 0.64], [3.63, 7.81, 0.74], [5.64, 6.29, 13.29], [5.36, 9.36, 13.43], [2.82, 7.5, 13.32], [4.61, 7.76, 13.37], [11.42, 0.97, 13.23], [6.82, 1.32, 13.31], [2.13, 9.06, 13.33], [-1.16, 10.13, 13.31], [5.11, 1.5, 13.33], [-4.06, 11.39, 13.29], [-2.26, 11.52, 13.36], [4.51, 4.95, 13.23], [0.17, 5.27, 13.21], [2.1, 1.34, 13.22], [-1.18, 2.46, 13.31], [-1.57, 5.5, 13.28], [9.4, 3.64, 13.3], [11.18, 3.86, 13.35], [-2.15, 8.72, 13.23], [7.04, 9.15, 13.34], [8.69, 5.22, 13.22], [7.93, 1.33, 14.62], [1.6, 10.01, 14.63], [10.78, 0.16, 14.61], [9.02, -0.06, 14.53], [2.26, 6.65, 14.74], [6.57, 6.3, 14.75], [4.75, 10.26, 14.76], [1.21, 5.25, 14.62], [1.58, 2.24, 14.62], [3.99, 4.06, 14.63], [2.25, 3.85, 14.53], [-4.51, 10.59, 14.76], [-0.16, 10.19, 14.71], [4.67, 2.44, 14.73], [8.03, 9.14, 14.7], [8.3, 6.13, 14.64], [-2.72, 7.9, 14.64], [-4.46, 7.72, 14.62], [8.95, 2.77, 14.71], [-0.17, 2.44, 14.72], [-2.02, 6.32, 14.74], [5.55, 6.32, 16.15], [5.24, 9.37, 16.17], [2.75, 7.57, 16.15], [4.51, 7.76, 16.13], [11.28, 1.0, 16.09], [6.98, 1.38, 16.11], [2.04, 9.18, 16.12], [-1.2, 10.23, 16.12], [5.23, 1.58, 16.15], [-4.0, 11.48, 16.15], [4.52, -0.04, 16.12], [4.51, 4.89, 16.1], [0.23, 5.28, 16.1], [2.03, 1.38, 16.1], [-1.2, 2.42, 16.14], [-1.52, 5.45, 16.15], [9.51, 3.66, 16.12], [11.27, 3.84, 16.11], [-2.22, 8.79, 16.09], [7.0, 9.18, 16.14], [8.79, 5.27, 16.1], [7.97, 1.39, 17.54], [1.55, 10.06, 17.54], [10.78, 0.16, 17.53], [9.02, -0.04, 17.52], [2.24, 6.73, 17.59], [6.54, 6.32, 17.58], [4.75, 10.26, 17.58], [1.22, 5.29, 17.54], [1.54, 2.25, 17.54], [4.01, 4.06, 17.54], [2.26, 3.87, 17.53], [-4.51, 10.64, 17.59], [-0.21, 10.23, 17.56], [4.75, 2.45, 17.58], [7.99, 9.2, 17.56], [8.31, 6.15, 17.53], [-2.74, 7.95, 17.53], [-4.49, 7.77, 17.54], [9.01, 2.82, 17.56], [-0.22, 2.42, 17.58], [-2.01, 6.34, 17.57], [5.55, 6.36, 19.02], [5.23, 9.4, 19.01], [2.75, 7.59, 19.03], [4.51, 7.78, 19.04], [11.29, 1.01, 18.97], [6.99, 1.43, 18.98], [2.02, 9.2, 18.98], [-1.21, 10.26, 18.99], [5.23, 1.6, 19.03], [-4.0, 11.5, 19.03], [4.51, -0.02, 19.03], [4.52, 4.92, 18.98], [0.23, 5.32, 18.99], [2.02, 1.4, 18.99], [-1.2, 2.45, 19.02], [-1.53, 5.5, 19.03], [9.52, 3.69, 18.99], [-2.25, 3.88, 19.03], [-2.23, 8.82, 18.96], [6.99, 9.23, 18.99], [8.78, 5.3, 18.97], [7.98, 1.43, 20.41], [1.53, 10.08, 20.4], [10.78, 0.17, 20.41], [9.02, -0.01, 20.44], [2.24, 6.75, 20.48], [6.54, 6.36, 20.47], [4.73, 10.27, 20.42], [1.21, 5.32, 20.42], [1.54, 2.28, 20.42], [4.01, 4.08, 20.42], [2.26, 3.89, 20.44], [-4.51, 10.66, 20.48], [-0.23, 10.27, 20.42], [4.74, 2.48, 20.47], [7.98, 9.22, 20.41], [8.3, 6.18, 20.4], [-2.75, 7.98, 20.4], [-4.5, 7.8, 20.42], [9.02, 2.85, 20.42], [-0.22, 2.45, 20.47], [-2.03, 6.37, 20.46], [3.63, 10.95, 2.87], [8.99, 1.59, 2.86], [7.65, 3.9, 2.76], [6.31, 6.28, 2.84], [4.98, 8.61, 2.73], [6.3, 10.96, 2.77], [11.74, 1.59, 2.78], [10.34, 3.93, 2.74], [9.01, 6.21, 2.76], [7.62, 8.62, 2.75], [-4.49, 10.93, 2.84], [0.91, 1.55, 2.78], [-0.49, 3.95, 2.8], [-1.83, 6.25, 2.84], [-3.12, 8.62, 2.76], [-1.8, 10.91, 2.74], [3.6, 1.52, 2.81], [2.26, 3.91, 2.82], [0.88, 6.26, 2.78], [-0.44, 8.6, 2.76], [0.89, 10.91, 2.86], [6.29, 1.58, 2.79], [4.97, 3.94, 2.78], [3.66, 6.27, 2.81], [2.26, 8.57, 2.78], [4.97, 10.15, 4.91], [10.37, 0.82, 4.93], [9.01, 3.16, 4.92], [7.66, 5.48, 4.9], [6.31, 7.83, 4.92], [7.65, 10.17, 4.9], [-0.46, 0.81, 4.93], [11.7, 3.15, 4.93], [10.35, 5.48, 4.92], [-4.51, 7.83, 4.91], [-3.15, 10.16, 4.92], [2.24, 0.8, 4.92], [0.88, 3.14, 4.92], [-0.46, 5.5, 4.9], [-1.81, 7.84, 4.91], [-0.47, 10.16, 4.93], [4.96, 0.79, 4.94], [3.61, 3.13, 4.93], [2.25, 5.5, 4.92], [0.9, 7.83, 4.93], [2.25, 10.15, 4.92], [7.64, 0.8, 4.94], [6.3, 3.14, 4.93], [4.96, 5.48, 4.91], [3.6, 7.83, 4.93], [3.58, 10.96, 7.06], [9.01, 1.6, 7.08], [7.67, 3.93, 7.07], [6.31, 6.28, 7.09], [4.94, 8.58, 7.01], [6.3, 10.96, 7.03], [11.73, 1.6, 7.07], [10.35, 3.94, 7.06], [9.01, 6.3, 7.04], [7.66, 8.62, 7.04], [-4.52, 10.96, 7.07], [0.9, 1.6, 7.08], [-0.43, 3.94, 7.08], [-1.8, 6.29, 7.08], [-3.18, 8.62, 7.06], [-1.79, 10.97, 7.08], [3.6, 1.6, 7.1], [2.25, 3.93, 7.04], [0.91, 6.28, 7.09], [-0.45, 8.63, 7.08], [0.9, 10.96, 7.09], [6.31, 1.61, 7.1], [4.95, 3.93, 7.09], [3.58, 6.27, 7.1], [2.24, 8.62, 7.08], [4.93, 10.15, 9.07], [10.36, 0.79, 9.18], [9.02, 3.14, 9.21], [7.72, 5.5, 9.15], [6.31, 7.88, 9.18], [7.57, 10.16, 9.14], [-0.45, 0.78, 9.21], [-1.76, 3.2, 9.15], [10.34, 5.54, 9.15], [-4.54, 7.87, 9.25], [-3.16, 10.18, 9.16], [2.23, 0.84, 9.16], [0.9, 3.13, 9.24], [-0.43, 5.52, 9.17], [-1.83, 7.9, 9.16], [-0.44, 10.2, 9.23], [4.95, 0.88, 9.22], [3.63, 3.16, 9.26], [2.22, 5.51, 9.27], [0.87, 7.86, 9.26], [2.27, 10.21, 9.22], [7.67, 0.83, 9.21], [6.32, 3.19, 9.24], [4.93, 5.48, 9.16], [3.54, 7.82, 9.23], [9.04, 1.57, 11.27], [7.71, 4.03, 11.32], [6.35, 6.29, 11.11], [4.88, 8.47, 11.27], [11.75, 1.72, 11.16], [10.48, 4.0, 11.2], [9.0, 6.26, 11.31], [7.55, 8.73, 11.36], [-4.55, 10.9, 11.1], [0.95, 1.57, 11.37], [-0.34, 3.98, 11.34], [-1.84, 6.32, 11.14], [-3.13, 8.67, 11.32], [-1.87, 11.06, 11.22], [3.56, 1.67, 11.4], [2.25, 3.9, 11.25], [0.83, 6.29, 11.37], [-0.56, 8.59, 11.35], [0.94, 11.04, 11.27], [6.42, 1.67, 11.29], [4.96, 4.01, 11.35], [3.53, 6.18, 11.37], [2.14, 8.75, 11.29], [4.95, 11.04, 11.33]]}, "run_times": ["search for forms and paths on the learned potential PET-MAD, 19 runs (95 to 319 atoms): 2 to 4,812 s each on 8 vCPUs (AMD EPYC, Intel Xeon).", "search for forms and paths on the learned potential PET-MAD, 2 runs (317 to 319 atoms): 10,493 to 23,393 s each on 16 vCPUs (AMD EPYC, Intel Xeon).", "force constants on the learned potential PET-MAD, from which DFT's optimiser starts, 15 runs (317 to 319 atoms): 121 to 1,427 s each on 8 vCPUs (AMD EPYC, Intel Xeon).", "r²SCAN relaxations of forms, paths and saddles in the DFT code, 16 runs (317 to 319 atoms): 23 to 438 s each on one H100.", "r²SCAN single point, with a search for lower electronic states, in the DFT code, 8 runs (317 to 319 atoms): 105 to 134 s each on one H100.", "PBEsol stresses of the perfect crystal, for its lattice, in the DFT code (2 atoms): 13 s on 16 vCPUs (AMD EPYC).", "PBEsol single point, with a search for lower electronic states, in the DFT code, 5 runs (317 to 319 atoms): 54 to 58 s each on one H100.", "RPBE stresses of the perfect crystal, for its lattice, in the DFT code (2 atoms): 13 s on 16 vCPUs (AMD EPYC).", "RPBE single point, with a search for lower electronic states, in the DFT code, 5 runs (317 to 319 atoms): 58 to 75 s each on one H100.", "r²SCAN single point, with a search for lower electronic states, in the DFT code (318 atoms): 100 s on one H200.", "PBEsol single point, with a search for lower electronic states, in the DFT code (318 atoms): 60 s on one H200.", "RPBE single point, with a search for lower electronic states, in the DFT code (318 atoms): 60 s on one H200.", "r²SCAN relaxations of forms, paths and saddles in the DFT code, 8 runs (95 to 96 atoms): 205 to 1,066 s each on 8 vCPUs (AMD EPYC, AMD EPYC 9755).", "r²SCAN single point, with a search for lower electronic states, in the DFT code, 8 runs (95 to 96 atoms): 584 to 1,409 s each on 8 vCPUs (AMD EPYC, AMD EPYC 9755).", "PBEsol single point, with a search for lower electronic states, in the DFT code, 4 runs (95 to 96 atoms): 355 to 728 s each on 8 vCPUs (AMD EPYC, AMD EPYC 9755).", "RPBE single point, with a search for lower electronic states, in the DFT code, 4 runs (95 to 96 atoms): 338 to 874 s each on 8 vCPUs (AMD EPYC, AMD EPYC 9755)."]}